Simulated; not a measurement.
{"formula": "Cu2CdSiTe2S2", "space_group": "C2", "property": "Seebeck coefficient against doping and temperature", "of": {"carriers": "holes"}, "method": {"name": "Boltzmann equation at a constant relaxation time, on HSE06's bands with spin–orbit coupling, as our own script fitted them to its levels and r²SCAN's", "program": "The DFT code and BoltzTraP2 26.3.1", "known_error": "In our tests on 16 doped crystals with gaps under 1 eV in r²SCAN, it missed 66 measured coefficients by 20 μV/K in the median, and nine in ten by under 70."}, "notes": ["BoltzTraP2 interpolated the bands from 339 k-points that symmetry leaves distinct, and misses further points near the edges by about 1 meV.", "Each mass is that of one parabolic band with as many holes and the same conductivity or Seebeck coefficient.", "The values without an axis are for grains of all orientations side by side. In so low a symmetry the axes are the conductivity's principal ones, which are found anew at each doping and temperature.", "While one sign of carrier conducts, the coefficient depends on how the relaxation time changes with energy, and not on its length. The second set of values has scattering in proportion to the density of states, which in doped crystals missed measurements by more, nearly always falling short, and sometimes had the wrong sign.", "Doping only moves the Fermi level in the static crystal's bands, which is crude at 10²¹ per cm³. Phonon drag and polarons are left out, and whether the crystal can be so doped or so heated isn't calculated.", "The remaining notes are on the crystal's structure and ground state.", "r²SCAN puts Cu's and Ag's filled d levels too high, so such a compound's gap is typically 0.6 to 1.1 eV too narrow, and can close."], "caution": "Some of these results are doubtful; see the notes after them.", "structure": {"cell": {"a": 12.281, "b": 5.805, "c": 5.792, "beta": 115.89}, "sites": [["Cu", "4c", 0.25, 0, 0.3014], ["Cd", "2a", 0, 0.4802, 0], ["Si", "2b", 0, 0.0436, 0.5], ["Te", "4c", 0.1387, 0.7884, 0.8628], ["S", "4c", 0.126, 0.2372, 0.4034]], "relaxed_in": "r²SCAN", "starting_structure": "a calculated one from the Open Quantum Materials Database"}, "values": {"net_doping_per_cm3": [1e+18, 1e+19, 1e+20, 1e+21], "seebeck_coefficient_microvolt_per_K": {"300 K": [402, 215, 93, 71], "600 K": [553, 361, 205, 114], "900 K": [665, 469, 288, 146]}, "seebeck_coefficient_with_scattering_by_density_of_states_microvolt_per_K": {"300 K": [326, 144, 16, 12], "600 K": [436, 241, 74, 13], "900 K": [519, 322, 139, 30]}, "seebeck_coefficient_by_axis_microvolt_per_K": {"best conducting": {"300 K": [395, 207, 75, 74], "600 K": [525, 331, 173, 118], "900 K": [629, 432, 253, 148]}, "second": {"300 K": [410, 226, 111, 60], "600 K": [579, 386, 228, 97], "900 K": [685, 488, 304, 126]}, "third": {"300 K": [420, 238, 128, 84], "600 K": [616, 424, 263, 137], "900 K": [726, 529, 341, 174]}}, "conductivity_over_relaxation_time_1e18_per_ohm_m_s": {"300 K": [0.07, 0.67, 5.0, 33], "600 K": [0.051, 0.49, 4.3, 30], "900 K": [0.038, 0.37, 3.5, 27]}, "conductivity_over_relaxation_time_by_axis_1e18_per_ohm_m_s": {"best conducting": {"300 K": [0.13, 1.3, 8.2, 42], "600 K": [0.084, 0.81, 6.4, 38], "900 K": [0.054, 0.53, 4.7, 34]}, "second": {"300 K": [0.06, 0.58, 5.0, 38], "600 K": [0.05, 0.49, 4.6, 34], "900 K": [0.042, 0.42, 4.0, 30]}, "third": {"300 K": [0.018, 0.17, 1.7, 20], "600 K": [0.018, 0.18, 1.8, 19], "900 K": [0.018, 0.18, 1.8, 18]}}, "undoped_seebeck_coefficient_microvolt_per_K": {"900 K": -474}, "undoped_seebeck_coefficient_with_scattering_by_density_of_states_microvolt_per_K": {"900 K": -830}, "undoped_seebeck_coefficient_by_axis_microvolt_per_K": {"best conducting": {"900 K": -470}, "second": {"900 K": -348}, "third": {"900 K": -657}}, "undoped_conductivity_over_relaxation_time_1e18_per_ohm_m_s": {"900 K": 0.00026}, "undoped_conductivity_over_relaxation_time_by_axis_1e18_per_ohm_m_s": {"best conducting": {"900 K": 0.00029}, "second": {"900 K": 0.00029}, "third": {"900 K": 0.00021}}, "undoped_carriers_of_each_sign_per_cm3": {"900 K": 1700000000000000.0}, "fermi_level_below_the_valence_band_top_eV": {"300 K": [-0.05, 0.01, 0.12, 0.29], "600 K": [-0.18, -0.06, 0.08, 0.27], "900 K": [-0.36, -0.18, 0.01, 0.24]}, "conductivity_mass_in_electron_masses": {"300 K": [0.4, 0.42, 0.57, 0.85], "600 K": [0.56, 0.57, 0.66, 0.92], "900 K": [0.75, 0.75, 0.81, 1.0]}, "seebeck_mass_in_electron_masses": {"300 K": [0.49, 0.51, 0.71, 2.4], "600 K": [0.8, 0.82, 1.1, 2.1], "900 K": [1.3, 1.3, 1.4, 1.9]}, "highest_power_factor_over_relaxation_time_1e10_W_per_m_K2_s": {"300 K": 17, "600 K": 40, "900 K": 58}, "doping_at_that_power_factor_per_cm3": {"300 K": 1e+21, "600 K": 1e+21, "900 K": 1e+21}, "seebeck_coefficient_at_that_power_factor_microvolt_per_K": {"300 K": 72, "600 K": 114, "900 K": 146}, "with_a_coefficient_of_at_least_100_microvolt_per_K": {"highest_power_factor_over_relaxation_time_1e10_W_per_m_K2_s": {"300 K": 4.0}, "doping_at_that_power_factor_per_cm3": {"300 K": 8e+19}, "seebeck_coefficient_at_that_power_factor_microvolt_per_K": {"300 K": 100}}, "gap_of_these_bands_eV": 1.55}, "ground_state": {"method": "r²SCAN", "program": "dft", "energy_above_hull_meV_per_atom": 58, "magnetic_order": "none"}, "notes_on_the_results": {"notes": ["The bands are r²SCAN's, corrected by a fit to HSE06's own levels at 40 k-points. Near the edges the fit misses a point that is left out of it by about 6 meV, on average.", "The bands have a gap of 1.55 eV, against a gap of 0.94 eV in r²SCAN with spin–orbit coupling.", "Within 0.3 eV of their top, the valence bands have maxima at Γ (one valley), at Γ (one valley, 0.20 eV lower) and at the zone-boundary point k = (0.5, 0.5, −0.5) (2 valleys, 0.23 eV lower). Here k is in the reciprocal axes of the conventional cell. Valleys with a barrier of under 15 meV between them count as one.", "The undoped values hang on the gap, and the coefficient above all on the assumption that electrons and holes have the same relaxation time. At 900 K they hold only for a perfect crystal, since a real one's defects can outnumber so few carriers. At 900 K the coefficient can be tens of μV/K off, since the sums count no state over 18 kT from the Fermi level. At 300 and 600 K the gap is too wide for the sums to give them.", "The highest power factor is sought among the dopings of 10¹⁷ to 10²¹ per cm³ that give the coefficient the carriers' own sign, and leave the Fermi level within 0.5 eV of the gap. At 600 and 900 K it is still rising at one of those limits. At 300 K its coefficient is under 100 μV/K in size, so the carriers' own conduction of heat would leave a poor thermoelectric."]}, "run_times": {"this_property": ["r²SCAN+SOC single point with band energies, 7 runs (8 atoms, 120 k-points): from 16 s (bands at 5 k-points) to 48 s (bands at 137 k-points) on 16 vCPUs (AMD EPYC), summing to 3.0 min.", "Gaussian-process model of a hybrid's correction to the bands, 3 runs: 1 to 2 s each on 4 vCPUs (Intel Xeon), summing to 5 s.", "HSE06+SOC single point with band energies, 2 runs (8 atoms, 24 k-points, light settings): 89 s (bands at 13 k-points) and 2.0 min (bands at 18 k-points) on 16 vCPUs (AMD EPYC).", "BoltzTraP2, band interpolation and Boltzmann transport (8 atoms, 10 bands, 339 irreducible k-points): 21 s on 4 vCPUs (Intel Xeon).", "BoltzTraP2, band interpolation and search for valleys (8 atoms, 10 bands, 339 irreducible k-points): 18 s on 4 vCPUs (Intel Xeon).", "Together these used 1.8 vCPU-hours."]}}